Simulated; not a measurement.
{"formula": "Zn2MnSiO4(OH)2", "space_group": "P2_1/c", "property": "relaxed structure and formation energy", "method": {"name": "r²SCAN+U (U = 1.7 eV on Mn)", "program": "dft", "known_error": "On oxides and halides with a U in our tests, it missed measured formation enthalpies by 0.03 eV per atom and volumes by 1% on average. Its competing phases and elements may have used any of our builds. Put on one zero, their energies agreed within 0.13 meV per atom in nine of ten, but about one magnetic run in fifty ended in another state."}, "notes": ["The hull is built from a list of measured and predicted phases of these elements, in the same method. Most of those were relaxed by a learned potential and then loosely by DFT, which in a few left the potential's cell as it was.", "The energies of the metals with a U, and of O₂, F₂ and Cl₂, each have a shift that is fitted to measured formation enthalpies.", "A label such as Zn1 counts that element's sites, in the structure's order.", "Our list of phases has no other structure of this formula, so none was compared.", "In our tests on oxides of divalent Mn or Ni, the gap in r²SCAN with a U was mostly too narrow, by up to 1.8 eV.", "r²SCAN+U can choose the wrong magnetic order, or give one to a crystal that really has none."], "structure": {"cell": {"a": 11.755, "b": 5.297, "c": 8.177, "beta": 95.6}, "sites": [["Zn", "4e", 0.0801, 0.0649, 0.271], ["Zn", "4e", 0.2498, 0.0609, 0.6062], ["Mn", "4e", 0.4522, 0.7427, 0.3928], ["H", "4e", 0.3632, 0.2798, 0.9075], ["H", "4e", 0.3662, -0.0204, 0.1449], ["Si", "4e", 0.1704, 0.565, 0.4307], ["O", "4e", 0.0646, 0.0744, 0.8203], ["O", "4e", 0.139, 0.6391, 0.96], ["O", "4e", 0.1932, 0.0801, 0.1075], ["O", "4e", 0.2842, 0.5381, 0.3323], ["O", "4e", 0.3843, 0.0901, 0.4885], ["O", "4e", 0.4432, 0.5873, 0.6504]], "relaxed_in": "r²SCAN+U (U = 1.7 eV on Mn)", "before_relaxation": {"source": "a measured one from the Crystallography Open Database", "space_group": "P2_1/c", "cell": {"a": 11.761, "b": 5.316, "c": 8.17, "beta": 95.25}, "sites": [["Zn", "4e", 0.0788, 0.0657, 0.2732], ["Zn", "4e", 0.2491, 0.0623, 0.6084], ["Mn", "4e", 0.4518, 0.742, 0.3937], ["H", "4e", 0.333, 0.24, 0.966], ["H", "4e", 0.4, 0.083, 0.158], ["Si", "4e", 0.1708, 0.5666, 0.4327], ["O", "4e", 0.066, 0.0702, 0.8193], ["O", "4e", 0.1379, 0.6441, 0.9616], ["O", "4e", 0.1911, 0.081, 0.1067], ["O", "4e", 0.2849, 0.5405, 0.3343], ["O", "4e", 0.3836, 0.0892, 0.4902], ["O", "4e", 0.444, 0.5882, 0.6509]]}}, "values": {"formation_energy_eV_per_atom": -1.991, "energy_above_hull_meV_per_atom": 0, "band_gap_eV": 1.74, "gap_is_direct": false, "least_direct_gap_eV": 1.81, "density_g_per_cm3": 4.09, "volume_Å3_per_atom": 10.56, "magnetic_order": "antiferromagnetic", "kind_of_order_is_decided_in_this_method": true, "net_moment_μB_per_formula_unit": 0.0, "dimensions_of_bonding": 3, "is_polar": false, "nearest_neighbours_Å": {"H–O": 0.97, "Si–O": 1.63, "Zn–O": 1.93, "Mn–O": 2.17}, "neighbours": {"Zn1 and Zn2": "4 O at 1.93 to 2.02 Å [ZnO₄ tetrahedron, angles 100 to 120°]", "Mn": "6 O at 2.17 to 2.27 Å [MnO₆ octahedron, angles 81 to 101°]", "H1": "1 O at 0.97 Å, facing 1 O at 1.99 Å (O–H···O 153°)", "H2": "1 O at 0.97 Å, facing 1 O at 2.09 Å (O–H···O 171°)", "Si": "4 O (2 at 1.63 and 2 at 1.64 Å) [SiO₄ tetrahedron]", "O1, O2 and O3": "1 Si at 1.63 to 1.64 Å and 2 Zn at 1.94 to 2.02 Å", "O4": "1 Si at 1.63 Å, 1 Zn at 1.93 Å (Si–O–Zn 113°) and 1 Mn at 2.26 Å", "O5": "1 H at 0.97 Å, 1 Zn at 1.94 Å and 2 Mn at 2.18 and 2.25 Å", "O6": "1 H at 0.97 Å and 3 Mn (1 at 2.17, 1 at 2.19 and 1 at 2.27 Å)"}, "shortest_distances_of_other_pairs_Å": {"Zn–Si": 2.97, "Zn–Zn": 3.2, "Mn–Mn": 3.25, "Mn–Si": 3.49, "Zn–Mn": 3.51}, "lowest_mixture_of_other_formulas": [{"formula": "Mn2SiO3(OH)2·H2O", "space_group": "Pca2_1", "share_of_atoms": 0.542, "formation_energy_eV_per_atom": -1.875, "structure_is_from": "the Materials Project"}, {"formula": "Zn2SiO4", "space_group": "R-3", "share_of_atoms": 0.292, "formation_energy_eV_per_atom": -2.347, "structure_is_from": "the Materials Project"}, {"formula": "ZnO", "space_group": "P6_3mc", "share_of_atoms": 0.167, "formation_energy_eV_per_atom": -1.71, "structure_is_from": "the Materials Project"}], "energy_above_that_mixture_meV_per_atom": -5}, "measured": ["The calculation began from the structure of COD 9011417 (Rentzeperis, Zeitschrift für Kristallographie 119, 117, 1963).", "Measured: density 3.9 g/cm³ (hodgkinsonite).", "Measured: density 3.91 g/cm³ (hodgkinsonite, monoclinic, specific gravity of mineral).", "Measured: volume 10.60 Å³/atom (diffraction)."], "notes_on_the_results": {"notes": ["DFT reaches this structure both by itself and after a learned potential has taken the relaxation's first steps. No distortion of lower symmetry was looked for, except any that an order of spins or orbitals brings, so the crystal may be unstable against one.", "Through its 4 O, Zn1 shares corners with 4 Zn (Zn–O–Zn 107 to 113°) and 4 Si. Through its 4 O, Zn2 shares corners with 2 Zn (Zn–O–Zn 107 to 110°), 3 Mn and 3 Si. Through its 6 O, Mn shares edges with 2 Mn, and corners with 3 Zn, 4 Mn (Mn–O–Mn 120 to 134°) and 1 Si. Through its 4 O, Si shares corners with 7 Zn and 1 Mn.", "The formation energy is relative to hcp Zn, Mn's fitted energy, H₂ molecules, diamond Si and O₂'s fitted energy.", "The relaxed crystal is itself among the listed phases, one from the Materials Project, and the Materials Project or the COD lists a sample in its space group.", "Occupations of the d shells' natural orbitals, out of 1 for each spin, with U = 1.7 eV on Mn: Mn, majority 1.00 × 3, 0.99 × 2 and minority 0.09, 0.08, 0.02 × 3.", "The band gap is indirect, from the zone-boundary point k = (0, 0, 0.5) to Γ. The least direct gap lies at Γ. Here k is in the reciprocal axes of the conventional cell."]}, "run_times": {"relaxation_and_ground_state": ["The learned potential PET-OMat, first guess at the structure, which DFT may not use (48 atoms): 14 s on 4 vCPUs (AMD EPYC).", "r²SCAN+U single point, 22 runs (spin-polarised): from 11 s (48 atoms, 32 k-points, light settings) to 53 s (48 atoms, 80 k-points) on 16 vCPUs (AMD EPYC), summing to 8.2 min.", "r²SCAN+U relaxation, 2 runs (48 atoms, spin-polarised): 35 s (12 k-points, 8 steps) and 37 s (24 k-points, 7 steps) on 16 vCPUs (AMD EPYC).", "r²SCAN+U single point with band energies, 2 runs (48 atoms, 80 k-points, spin-polarised): 70 s (bands at 105 k-points) and 71 s (bands at 45 k-points) on 16 vCPUs (AMD EPYC).", "Together these used 3.1 vCPU-hours."]}}